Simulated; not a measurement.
{"formula": "HfTiO4", "space_group": "P-1", "property": "Seebeck coefficient against doping and temperature", "of": {"carriers": "electrons"}, "method": {"name": "Boltzmann equation at a constant relaxation time, on HSE06's bands with spin–orbit coupling, as our own script fitted them to its levels and r²SCAN's", "program": "The DFT code and BoltzTraP2 26.3.1"}, "notes": ["BoltzTraP2 interpolated the bands from 426 k-points that symmetry leaves distinct, and misses further points near the edges by about 2 meV.", "Each mass is that of one parabolic band with as many electrons and the same conductivity or Seebeck coefficient.", "The values without an axis are for grains of all orientations side by side. In so low a symmetry the axes are the conductivity's principal ones, which are found anew at each doping and temperature.", "While one sign of carrier conducts, the coefficient depends on how the relaxation time changes with energy, and not on its length. The second set of values has scattering in proportion to the density of states, which in doped crystals missed measurements by more, nearly always falling short, and sometimes had the wrong sign.", "Doping only moves the Fermi level in the static crystal's bands, which is crude at 10²¹ per cm³. Phonon drag and polarons are left out, and whether the crystal can be so doped or so heated isn't calculated.", "The remaining notes are on the crystal's structure and ground state.", "In a wide-gap oxide of Ti, V, Nb, Ta, Mo or W, the gap in r²SCAN is typically 0 to 15% below the measured edge of absorption, by our tests."], "caution": "Some of these results are doubtful; see the notes after them.", "structure": {"cell": {"a": 4.88, "b": 5.021, "c": 5.354, "alpha": 94.65, "beta": 92.22, "gamma": 94.22}, "sites": [["Hf", "2i", 0.0248, 0.2801, 0.2184], ["Ti", "2i", 0.473, 0.2427, 0.6911], ["O", "2i", 0.218, 0.0831, 0.8826], ["O", "2i", 0.2474, 0.5915, 0.0779], ["O", "2i", 0.2557, 0.524, 0.5628], ["O", "2i", 0.291, 0.0434, 0.3849]], "relaxed_in": "r²SCAN", "starting_structure": "an ordered model of a disordered alloy, made by putting other elements into a structure from the Materials Project or the Crystallography Open Database and relaxing it with the learned potential PET-OMat"}, "values": {"net_doping_per_cm3": [1e+18, 1e+19, 1e+20, 1e+21], "seebeck_coefficient_microvolt_per_K": {"300 K": [-747, -549, -352, -167], "600 K": [-826, -627, -429, -234], "900 K": [-866, -667, -469, -272]}, "seebeck_coefficient_with_scattering_by_density_of_states_microvolt_per_K": {"300 K": [-677, -479, -283, -105], "600 K": [-782, -583, -386, -196], "900 K": [-840, -642, -444, -250]}, "seebeck_coefficient_by_axis_microvolt_per_K": {"best conducting": {"300 K": [-743, -545, -348, -162], "600 K": [-826, -628, -430, -236], "900 K": [-871, -672, -474, -278]}, "second": {"300 K": [-747, -549, -352, -170], "600 K": [-824, -625, -427, -231], "900 K": [-859, -661, -462, -265]}, "third": {"300 K": [-757, -559, -362, -174], "600 K": [-828, -630, -431, -234], "900 K": [-865, -667, -469, -271]}}, "conductivity_over_relaxation_time_1e18_per_ohm_m_s": {"300 K": [0.0054, 0.054, 0.53, 4.7], "600 K": [0.0034, 0.034, 0.34, 3.2], "900 K": [0.0026, 0.026, 0.26, 2.5]}, "conductivity_over_relaxation_time_by_axis_1e18_per_ohm_m_s": {"best conducting": {"300 K": [0.0073, 0.073, 0.72, 6.3], "600 K": [0.0045, 0.045, 0.45, 4.2], "900 K": [0.0035, 0.035, 0.35, 3.3]}, "second": {"300 K": [0.0056, 0.056, 0.55, 4.9], "600 K": [0.0036, 0.036, 0.36, 3.3], "900 K": [0.0027, 0.027, 0.26, 2.5]}, "third": {"300 K": [0.0032, 0.032, 0.32, 3.0], "600 K": [0.0022, 0.022, 0.22, 2.0], "900 K": [0.0016, 0.016, 0.16, 1.6]}}, "fermi_level_above_the_conduction_band_bottom_eV": {"300 K": [-0.16, -0.1, -0.04, 0.03], "600 K": [-0.39, -0.27, -0.15, -0.03], "900 K": [-0.64, -0.46, -0.28, -0.1]}, "conductivity_mass_in_electron_masses": {"300 K": [5.2, 5.2, 5.3, 5.9], "600 K": [8.2, 8.2, 8.3, 8.9], "900 K": [11, 11, 11, 11]}, "seebeck_mass_in_electron_masses": {"300 K": [7.1, 7.2, 7.2, 7.2], "600 K": [6.5, 6.6, 6.5, 6.4], "900 K": [5.9, 6.0, 5.9, 5.8]}, "highest_power_factor_over_relaxation_time_1e10_W_per_m_K2_s": {"300 K": 13, "600 K": 17, "900 K": 18}, "doping_at_that_power_factor_per_cm3": {"300 K": 1e+21, "600 K": 1e+21, "900 K": 1e+21}, "seebeck_coefficient_at_that_power_factor_microvolt_per_K": {"300 K": -167, "600 K": -234, "900 K": -272}, "gap_of_these_bands_eV": 4.91}, "ground_state": {"method": "r²SCAN", "program": "dft", "energy_above_hull_meV_per_atom": 16, "magnetic_order": "none"}, "notes_on_the_results": {"notes": ["The electrons are so heavy that they may hop rather than move in bands, which the calculation assumes.", "The bands are r²SCAN's, corrected by a fit to HSE06's own levels at 49 k-points. Near the edges the fit misses a point that is left out of it by about 5 meV, on average.", "The bands have a gap of 4.91 eV, against a gap of 3.65 eV in r²SCAN with spin–orbit coupling.", "Within 0.3 eV of their bottom, the conduction bands have minima at a point near k = (0.12, 0.32, −0.44) (2 valleys), at a point near k = (−0.4, 0.49, 0.01) (2 valleys, 0.08 eV higher), at the zone-boundary point k = (0.5, −0.5, 0) (one valley, 0.12 eV higher) and at a point near k = (0.17, −0.03, 0.07) (2 valleys, 0.26 eV higher). Here k is in the reciprocal axes of the conventional cell. Valleys with a barrier of under 15 meV between them count as one.", "The highest power factor is sought among the dopings of 10¹⁷ to 10²¹ per cm³ that give the coefficient the carriers' own sign, and leave the Fermi level within 0.5 eV of the gap. At 300, 600 and 900 K it is still rising at one of those limits."], "on_the_method": {"known_error": "In our only tests with gaps over 1 eV in r²SCAN, on three oxides and TiCoSb, whose gaps reach 2.2 eV, it fell short of all 14 measured coefficients, typically by a third."}}, "run_times": {"this_property": ["r²SCAN+SOC single point with band energies, 7 runs (12 atoms, 80 k-points): from 9 s (bands at 18 k-points) to 21 s (bands at 101 k-points) on 16 vCPUs (AMD EPYC), summing to 2.1 min.", "Gaussian-process model of a hybrid's correction to the bands, 3 runs: 4 to 5 s each on 4 vCPUs (AMD EPYC), summing to 14 s.", "HSE06+SOC single point with band energies, 2 runs (12 atoms, 36 k-points, light settings): 83 s (bands at 12 k-points) and 90 s (bands at 18 k-points) on 16 vCPUs (AMD EPYC).", "BoltzTraP2, band interpolation and Boltzmann transport (12 atoms, 13 bands, 426 irreducible k-points): 9 s on 4 vCPUs (AMD EPYC).", "BoltzTraP2, band interpolation and search for valleys (12 atoms, 13 bands, 426 irreducible k-points): 4 s on 4 vCPUs (AMD EPYC).", "Together these used 81 vCPU-minutes."]}}